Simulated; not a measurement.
{"formula": "ScB2C2", "space_group": "Pbam", "property": "Bader charges", "method": {"name": "r²SCAN, with Bader's analysis of the density", "program": "our DFT code", "known_error": "In our tests on over 100 crystals, our DFT code's and VASP's mean charges of an element differed by 0.01 e in the median, and by about 0.3 e at most, in perchlorates, where our DFT code's match a calculation with all the electrons."}, "notes": ["Sites are numbered by element in the order of the structure's list, and are given only where an element's atoms differ by 0.05 e or more.", "A Bader charge is not an oxidation state: in a salt it's usually smaller, and in an alloy it also counts how the atoms share the space.", "Our own script averages the atoms' charges, and gives any maximum of the density on a bond between two like atoms of a non-metal or metalloid to those atoms.", "Electrons between the atoms, as in an electride, count as an atom's unless the density has a maximum there."], "structure": {"cell": {"a": 5.267, "b": 10.172, "c": 3.444}, "sites": [["Sc", "4g", 0.1385, 0.1483, 0], ["B", "4h", 0.013, 0.6888, 0.5], ["B", "4h", 0.1439, 0.9646, 0.5], ["C", "4h", 0.1073, 0.5447, 0.5], ["C", "4h", 0.2026, 0.8092, 0.5]], "relaxed_in": "r²SCAN", "starting_structure": "a calculated one from the Materials Project"}, "values": {"mean_charges_e": {"Sc": 1.73, "B": 1.22, "C": -2.08}, "charges_of_unlike_sites_e": {"B1": 1.61, "B2": 0.83, "C1": -1.71, "C2": -2.46}, "mean_basin_volumes_Å3": {"Sc": 9.5, "B": 4.9, "C": 13.4}}, "ground_state": {"method": "r²SCAN", "program": "our DFT code", "energy_above_hull_meV_per_atom": 4, "magnetic_order": "none"}, "run_times": {"this_property": ["Our DFT code, r²SCAN single point with Bader charges (20 atoms, 480 k-points): 14 s on 16 vCPUs (Intel Xeon)."]}}